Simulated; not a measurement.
{"formula": "LaS2", "space_group": "P2_1/c", "property": "Raman spectrum", "method": {"name": "harmonic modes at Γ, from force constants, Born charges and Raman tensors by perturbation theory in r²SCAN, with Placzek's formula for a powder's areas at 532 nm and 300 K, off resonance", "program": "The DFT code, with our own scripts for the modes, their symmetries and their areas", "known_error": "In our tests on 40 insulators, half of 110 measured Raman lines were met within 1.4%, and nine in ten within 7%; the line of largest area was the one that is measured strongest in 8 of 10 crystals (whose spectra we took from memory), and no efficiency was set against a measured one."}, "notes": ["Strongest means of largest area. Widths aren't calculated, and a narrow line may stand taller.", "Only a few kinds of bond are examined in naming a mode's motion, so it may also stretch others."], "caution": "Some of these results are doubtful; see the notes after them.", "structure": {"cell": {"a": 8.215, "b": 4.15, "c": 8.227, "beta": 90.09}, "sites": [["La", "4e", 0.2232, 0.2081, 0.3695], ["S", "4e", 0.1347, 0.7351, 0.1261], ["S", "4e", 0.4973, 0.65, 0.3954]], "relaxed_in": "r²SCAN", "starting_structure": "a calculated one from the Materials Project"}, "values": {"lines_allowed_by_symmetry": 18, "strongest_line_cm-1": 421, "strongest_line_percent_of_area": 47, "strongest_line_efficiency_1e-9_per_cm_per_sr": 9200, "total_efficiency_1e-9_per_cm_per_sr": 19000, "lines": [{"frequency_cm-1": 68, "symmetry": "Bg", "area_percent_of_strongest": 1, "kinetic_energy_and_motion": "La 95%"}, {"frequency_cm-1": 72, "symmetry": "Ag", "area_percent_of_strongest": "<1", "kinetic_energy_and_motion": "La 95%"}, {"frequency_cm-1": 82, "symmetry": "Ag", "area_percent_of_strongest": 2, "kinetic_energy_and_motion": "La 96%"}, {"frequency_cm-1": 104, "symmetry": "Bg", "area_percent_of_strongest": 12, "kinetic_energy_and_motion": "La 92%"}, {"frequency_cm-1": 151, "symmetry": "Bg", "area_percent_of_strongest": 3, "kinetic_energy_and_motion": "La 81%, S 19%"}, {"frequency_cm-1": 155, "symmetry": "Ag", "area_percent_of_strongest": 2, "kinetic_energy_and_motion": "La 88%"}, {"frequency_cm-1": 163, "symmetry": "Ag", "area_percent_of_strongest": "<1", "kinetic_energy_and_motion": "S 88%; stretches La–S"}, {"frequency_cm-1": 191, "symmetry": "Bg", "area_percent_of_strongest": 2, "kinetic_energy_and_motion": "S 82%, La 18%; stretches La–S"}, {"frequency_cm-1": 214, "symmetry": "Bg", "area_percent_of_strongest": "<1", "kinetic_energy_and_motion": "S 96%"}, {"frequency_cm-1": 237, "symmetry": "Ag", "area_percent_of_strongest": "<1", "kinetic_energy_and_motion": "S 100%"}, {"frequency_cm-1": 244, "symmetry": "Ag", "area_percent_of_strongest": 2, "kinetic_energy_and_motion": "S 96%; stretches La–S"}, {"frequency_cm-1": 249, "symmetry": "Ag", "area_percent_of_strongest": 4, "kinetic_energy_and_motion": "S 96%; turns S₂ groups"}, {"frequency_cm-1": 251, "symmetry": "Bg", "area_percent_of_strongest": 2, "kinetic_energy_and_motion": "S 94%; turns S₂ groups"}, {"frequency_cm-1": 264, "symmetry": "Bg", "area_percent_of_strongest": "<1", "kinetic_energy_and_motion": "S 98%; turns S₂ groups"}, {"frequency_cm-1": 285, "symmetry": "Ag", "area_percent_of_strongest": 1, "kinetic_energy_and_motion": "S 100%; turns S₂ groups"}, {"frequency_cm-1": 294, "symmetry": "Bg", "area_percent_of_strongest": 1, "kinetic_energy_and_motion": "S 98%; stretches La–S"}, {"frequency_cm-1": 408, "symmetry": "Bg", "area_percent_of_strongest": 75, "kinetic_energy_and_motion": "S 100%; stretches S–S"}, {"frequency_cm-1": 421, "symmetry": "Ag", "area_percent_of_strongest": 100, "kinetic_energy_and_motion": "S 100%; stretches S–S"}], "optical_modes_by_where_symmetry_allows_them": {"Raman": "9Ag + 9Bg", "infrared": "8Au + 7Bu"}, "mean_electronic_permittivity": 7.59}, "ground_state": {"method": "r²SCAN", "program": "dft", "energy_above_hull_meV_per_atom": 0, "magnetic_order": "none"}, "notes_on_the_results": {"notes": ["The line at 408 cm⁻¹ is 75% as strong as the strongest, so the calculation's error could make them change places.", "In the vibration at 421 cm⁻¹, with the largest move of an atom taken as 0.1 Å, the first-order changes of length include +0.20 Å for S–S (2.12 Å long) and −0.06 to +0.04 Å for La–S (2.89 to 3.24 Å long, and changing most at 3.18).", "For the three strongest lines, the sites with at least 15% of the kinetic energy are: S2 (100%) in the Ag line at 421 cm⁻¹; S2 (99%) in the Bg line at 408 cm⁻¹; La (92%) in the Bg line at 104 cm⁻¹. An element's sites are numbered in the structure's order.", "With a least direct gap of only 1.42 eV in r²SCAN, the Raman strengths are rough, and in our test a gap of 1.2 eV gave ZnO the wrong strongest line. They grow fast as a gap narrows, so any error in the gap shows in them, and a laser of 2.33 eV that is near the real gap, or above it, gives other strengths, by resonance.", "A separate calculation of its harmonic spectrum, by frozen waves, found no imaginary mode at its own wavevectors.", "The remaining notes are on the crystal's structure and ground state.", "At its size, the gap in r²SCAN is typically 20 to 40% too narrow, by our tests, and can be under half the real one."]}, "run_times": {"this_property": ["r²SCAN DFPT Γ-point phonons, permittivity and Born charges with their ground state (12 atoms, 80 k-points, further k-points of its own for the field's response): 92 s on 16 vCPUs (AMD EPYC).", "r²SCAN DFPT Raman tensors and χ⁽²⁾ with their ground state (12 atoms, 54 k-points, 225-point k-mesh for the density and further k-points of its own for the field's response): 11 min on 16 vCPUs (Intel Xeon).", "Together these used 3.3 vCPU-hours."]}}